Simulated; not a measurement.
{"formula": "RbCa2PuCl8", "space_group": "P2/m", "property": "refractive index and optical absorption", "method": {"name": "r²SCAN+rVV10 by independent particles, moved to HSE06's gap, without excitons, local fields, phonons or spin–orbit coupling", "program": "dft", "known_error": "We have no test on magnets, and in our tests on 54 other crystals with direct gaps over 1.2 eV, it missed the refractive index measured below the gap by 3% on average."}, "notes": ["Spin–orbit coupling, which is left out, splits a partly filled f shell, and may change the gap and this spectrum markedly.", "The onsets share the error of HSE06's gap. We have no test on such magnets, and in our tests on four magnetic dioxides of actinides HSE06 missed the measured gap by 0.3 eV on average.", "Coordinates of k are in the reciprocal axes of the conventional cell.", "The remaining notes are on the crystal's structure and ground state.", "A partly filled 5f shell has several states in r²SCAN, and a calculation can end in one that is up to 0.1 eV per atom above the lowest, with another gap and another ranking of the magnetic orders.", "r²SCAN puts the filled 5f levels of plutonium too high and the empty ones too low, so the real gap may be much wider than r²SCAN's, as it was by 1.5 to 2 eV in our tests of three dioxides.", "With spin–orbit coupling a gap in r²SCAN+rVV10 is usually too narrow, so it needn't be nearer the real one than the gap without.", "r²SCAN+rVV10 can choose the wrong magnetic order, or give one to a crystal that really has none."], "caution": "Some of these results are doubtful; see the notes after them.", "structure": {"cell": {"a": 6.455, "b": 8.621, "c": 6.512, "beta": 90.68}, "sites": [["Rb", "1a", 0, 0, 0], ["Ca", "2l", 0.5, 0.246, 0.5], ["Pu", "1b", 0, 0.5, 0], ["Cl", "2m", 0.2668, 0, 0.6098], ["Cl", "2n", 0.2606, 0.5, 0.657], ["Cl", "4o", 0.2621, 0.285, 0.1549]], "relaxed_in": "r²SCAN+rVV10", "starting_structure": "a calculated one from the Alexandria database"}, "values": {"refractive_index_at_long_wavelengths": 1.62, "electronic_permittivity": 2.61, "refractive_index_at_589_nm": 1.63, "refractive_index_at_589_nm_by_polarisation": {"at 23° from c": 1.61, "along b": 1.64, "at 23° from a": 1.64}, "birefringence_at_long_wavelengths": 0.027, "birefringence_at_589_nm": 0.028, "abbe_number": 56, "onset_of_direct_absorption_at_1_per_μm_eV": 5.99, "onset_above_band_gap_eV": 2.38, "onset_of_direct_absorption_at_10_per_μm_eV": 6.11, "direct_absorption_at_589_nm_per_μm": 0, "efficiency_of_an_ideal_solar_cell_0.5_μm_thick_by_direct_absorption_percent": 0.0}, "ground_state": {"method": "r²SCAN+rVV10", "program": "dft", "energy_above_hull_meV_per_atom": 80, "magnetic_order": "ferromagnetic", "kind_of_order_is_decided_in_this_method": false}, "notes_on_the_results": {"notes": ["Every transition is moved up by 2.65 eV, which makes the least direct gap 3.64 eV, as in HSE06. The band gap in HSE06 is 3.62 eV, and without phonons nothing is absorbed between the two.", "The transition across r²SCAN+rVV10's least direct gap, at the zone-boundary point k = (0.5, 0, 0), is forbidden or nearly so: its Kane energy 2|p|²/m is under 0.01 eV. No transition at that point up to 3.0 eV higher has a mean Kane energy of 1 eV.", "Direct absorption that is under 1 per μm, but can still matter in a thick piece, begins at the least direct gap of 3.64 eV.", "The polarisations' onsets lie close together: their spread, from where one reaches 1 per μm to where all do, is 0.07 eV.", "Up to 11 eV, the mean ε₂, smoothed by 0.1 eV, has peaks of 0.63 at 6.3 eV, 0.76 at 7.1 eV and 3.7 at 10.3 eV.", "The shift exceeds the gap that it corrects, so the strength of the absorption near the edge is uncertain. Where that absorption is strong, the index is uncertain too, even at long wavelengths. In a magnet one shift for all transitions is crude, and those within an ion's own shell, which colour many such crystals, are missing. With Pu, spin–orbit coupling could lower the edge by anything from almost nothing to about 1.2 eV, and no value from this spectrum is corrected for that. If p, d or f levels of Pu form a band edge, spin–orbit coupling mixes them, which can brighten a weak or forbidden transition, though not one that parity forbids. r²SCAN+rVV10 misplaces the f levels of Pu, so the transitions from or to them are unreliable.", "The remaining notes are on the crystal's structure and ground state.", "The ground state's moments on plutonium are the spins alone, without the orbital moments that spin–orbit coupling brings. The real moments on plutonium, and their order, may be quite different, or they may vanish.", "The magnetic order is undecided, since the orders that were compared may have ended in different structures or states."]}, "run_times": {"this_property": ["HSE06 single point with band energies, 2 runs (12 atoms, 24 k-points, bands at 5 k-points, spin-polarised): 5.4 to 6.0 min each on 16 vCPUs (Intel Xeon).", "PBEsol+U single point, 3 runs (12 atoms, 8 k-points, spin-polarised): 17 to 85 s each on 4 vCPUs (Intel Xeon), summing to 2.2 min.", "PBEsol+U search for the lowest filling of the orbitals (12 atoms, 8 k-points, spin-polarised, light settings): 2.4 min on 4 vCPUs (Intel Xeon).", "r²SCAN+rVV10 single point with independent-particle optics, 2 runs (12 atoms, 120 k-points, spin-polarised): 89 s (1 k-point for the optics, 42 empty bands) and 8.8 min (86 empty bands, k·p interpolation between the k-points) on 16 vCPUs (Intel Xeon).", "Together these used 6.1 vCPU-hours."]}}